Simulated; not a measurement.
{"formula": "PaCo3P", "space_group": "I4mm", "property": "optical response and colour of a metal", "method": {"name": "r²SCAN", "program": "dft", "known_error": "In our tests on 21 metals, its reflectance near 633 nm missed the measured one by 4 percentage points in the median, but by 19 to 28 in copper, TiN and AuAl₂, and in an earlier test by 38 in VN."}, "notes": ["The spectrum is that of independent particles, without local fields or spin–orbit coupling. The free electrons' damping isn't calculated, but taken as 0.1 eV. The transitions between bands are smeared by 0.1 eV, and their lifetimes, which would smooth peaks and dips, are left out.", "A reflectance is a flat surface's at normal incidence, and the colour is that of its mirror reflection in daylight. They and ε are means over polarisations. The film is free-standing and has that mean ε, and the sunlight is AM1.5G. The sphere is far smaller than the wavelength, and a value for a range is a mean over photon energy.", "Correlation, which makes the electrons of a narrow f band heavier, is left out, so the real plasma energies are probably lower. r²SCAN misplaces the f levels of Pa, so the transitions from or to them are unreliable.", "The lowest plasmon is taken as the first energy at which ε₁ rises through zero with an ε₂ under 2, or under 5 if that zero is sharp. The strongest peak of energy loss can lie far higher. Over 8 eV ε₁ often grazes zero, so the plasmon can be many eV wide, and another zero could have counted. Its energy hasn't been tested against measurement.", "The remaining notes are on the crystal's structure and ground state.", "Few compounds of Pa have been made, so a missing competing phase is likelier than usual.", "r²SCAN puts the magnetic metals Cr, Fe and Co too low in energy beside many of their compounds, so one that has been made can seem unstable, most of all where that element is among its competing phases.", "DFT can miss strong correlation in the 5f bands of protactinium, so the real states at the Fermi level may be quite different."], "structure": {"cell": {"a": 3.748, "c": 9.618}, "sites": [["Pa", "2a", 0, 0, 0], ["Co", "2a", 0, 0, 0.4151], ["Co", "4b", 0, 0.5, 0.2594], ["P", "2a", 0, 0, 0.6423]], "relaxed_in": "r²SCAN", "starting_structure": "a calculated one from the Alexandria database"}, "values": {"unscreened_plasma_energy_of_free_electrons_eV": 2.34, "least_unscreened_plasma_energy_over_polarisations_eV": 1.37, "polarisation_of_plasmon_and_onset": "across c", "lowest_plasmon_eV": 17.29, "interband_onset_eV": null, "reflectance_percent": {"450 nm": 59, "550 nm": 61, "633 nm": 58, "650 nm": 58}, "permittivity_at_633_nm": {"ε1": 9.9, "ε2": 33}, "interband_ε2": {"0.5 eV": 49, "0.75 eV": 44, "1 eV": 40, "1.25 eV": 40, "1.5 eV": 31, "2 eV": 33, "3 eV": 21, "5 eV": 7.2}, "colour_CIELAB": {"L*": 82, "a*": -1, "b*": 0, "C*": 1}, "sunlight_absorbed_by_an_opaque_piece_percent": 41, "daylight_through_a_10_nm_film_percent": 13, "width_of_hyperbolic_range_eV": 0.0, "absorption_of_a_small_sphere_in_water_um2_per_um3": {"400 to 700 nm": 9.5, "700 to 1350 nm": 3.4}, "mean_interband_ε2_from_800_to_2500_nm": 41}, "ground_state": {"method": "r²SCAN", "program": "dft", "energy_above_hull_meV_per_atom": 101, "magnetic_order": "none"}, "notes_on_the_results": {"notes": ["The free electrons' plasma energy is 2.34 eV (2.7 across c and 1.4 along c). The plasmon is given for light polarised across c, where the crystal conducts best. That polarisation's ε₁ first rises through zero at 0.32 eV, but with an ε₂ of 48 that is too damped to count as a plasmon. The lowest zero that is sharp, or has little loss, is the plasmon at 17.29 eV.", "Up to 8 eV, the mean ε₂ of the transitions between bands has a local peak of 48 at 0.6 eV. For light polarised across c, the ε₂ of the transitions between bands is already over 1 at 0.3 eV, the lowest energy that is looked at, so no onset is given. A clear window, in which it stays under 1 just above the plasmon, is looked for only where the plasmon lies under 5 eV.", "The absorption of a small sphere of it in water has no strong, clear peak between 0.5 and 5 eV, but rises to 63 μm² per μm³ by 5 eV. The sphere's plasmon needs ε₁ near −3.5 and a small ε₂.", "From 2.17 eV to 2.58 eV, ε₁ is negative for one polarisation and positive for another, and that is the widest of several such stretches. But to count as hyperbolic it has to be larger in size than ε₂ in both, and no such range is 0.05 eV wide. Within that stretch it comes nearest at 2.36 eV, where ε is 4.0 + 27i across c and −6.5 + 28i along c."]}, "run_times": {"this_property": ["r²SCAN single point with independent-particle optics (5 atoms, 864 k-points, 85 bands, k·p interpolation between the k-points): 93 s on 4 vCPUs (Intel Xeon)."]}}